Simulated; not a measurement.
{"material": "amorphous Sn₃₆In₃₅Zr₁₇Zn₁₂ oxide", "nominal_atomic_percent": {"In": 12.94, "O": 63.03, "Sn": 13.31, "Zn": 4.44, "Zr": 6.28}, "how_its_cells_were_made": "The learned potential PET-MAD-S 1.6 cooled 6 melts of about 99 atoms (starting temperature 3500 to 4300 K) at 77 to 96 K/ps, with its pressure corrected to DFT's, to 45% of their starting temperature, and then to 300 K in a few ps. VASP, in r²SCAN+rVV10 without spin, then relaxed each glass's atoms and volume at 0 K. Springs kept the hot anions from pairing. So fast a quench leaves more disorder than a real glass has, and the composition may really crystallise or unmix.", "cell": "Number 2 of 6. One cell's values scatter about the glass's.", "atoms_in_the_cell": {"In": 14, "O": 63, "Sn": 13, "Zn": 4, "Zr": 6}, "structure": {"method": "A learned potential's quench, last relaxed in r²SCAN+rVV10 by our DFT code.", "cubic_cell_side_angstrom": 10.926, "positions_angstrom": {"In": [[5.3, 7.58, 6.59], [1.36, 0.66, 8.26], [0.07, 2.88, 0.68], [3.91, 3.81, 7.62], [10.85, 9.27, 2.65], [10.74, 3.21, 8.37], [2.76, 5.34, 10.74], [3.82, 4.85, 4.38], [5.69, 9.98, 2.53], [5.38, 3.19, 1.37], [3.01, 8.16, 2.62], [10.66, 9.07, 6.99], [6.73, 4.43, 6.26], [6.4, 6.03, 10.23]], "O": [[6.78, 6.9, 1.15], [10.16, 2.61, 4.89], [1.19, 10.46, 6.48], [2.48, 10.7, 9.8], [0.93, 7.36, 6.46], [6.63, 1.11, 6.8], [5.75, 6.07, 5.08], [9.72, 1.21, 0.8], [2.2, 3.57, 3.48], [0.94, 6.83, 9.65], [0.52, 9.76, 0.68], [4.41, 6.46, 10.4], [9.41, 7.5, 7.8], [9.77, 4.04, 10.08], [5.29, 10.28, 8.97], [8.98, 9.46, 1.3], [2.38, 4.67, 8.8], [7.32, 3.06, 4.52], [8.55, 5.2, 5.71], [5.54, 9.4, 0.51], [2.91, 8.24, 0.55], [6.8, 4.08, 0.14], [10.84, 5.23, 7.66], [10.25, 3.89, 2.41], [1.17, 2.33, 9.81], [7.28, 1.62, 9.54], [6.92, 0.57, 1.53], [4.15, 0.71, 5.74], [2.86, 8.2, 8.69], [2.51, 6.23, 3.23], [10.09, 0.99, 8.88], [4.97, 8.06, 3.12], [3.66, 10.58, 3.12], [10.93, 5.14, 4.62], [3.82, 8.77, 5.86], [7.98, 5.54, 8.91], [3.55, 1.86, 8.42], [1.88, 1.61, 1.27], [1.1, 4.84, 0.85], [4.89, 3.44, 5.72], [8.16, 5.64, 2.98], [7.05, 8.69, 6.45], [9.15, 7.27, 10.67], [6.06, 7.67, 8.82], [3.69, 3.56, 0.21], [1.62, 1.2, 4.46], [5.99, 4.04, 8.19], [1.59, 9.12, 3.79], [4.76, 2.16, 3.15], [10.64, 7.13, 2.34], [5.1, 4.91, 2.67], [6.7, 10.84, 4.19], [9.21, 10.66, 6.44], [4.08, 6.08, 7.26], [9.63, 10.61, 3.75], [9.7, 8.17, 5.17], [7.55, 8.27, 3.33], [2.4, 4.56, 6.03], [0.04, 9.54, 9.03], [8.67, 2.92, 7.66], [0.94, 2.27, 6.95], [8.09, 10.13, 9.42], [4.8, 1.28, 0.33]], "Sn": [[6.32, 0.15, 10.55], [0.77, 5.41, 2.71], [10.11, 6.38, 6.06], [3.04, 1.74, 10.45], [6.27, 6.49, 3.11], [7.69, 3.57, 9.34], [1.13, 3.22, 5.2], [9.83, 10.52, 10.52], [1.52, 8.8, 10.16], [9.93, 6.11, 9.33], [2.86, 1.57, 2.93], [8.31, 0.89, 7.88], [9.0, 4.08, 4.01]], "Zn": [[7.76, 8.45, 8.34], [4.83, 0.59, 7.6], [8.65, 0.42, 2.23], [10.57, 0.71, 5.15]], "Zr": [[8.68, 7.41, 1.63], [8.07, 9.42, 4.91], [4.51, 8.52, 9.91], [2.79, 10.2, 5.16], [5.84, 1.64, 4.94], [2.16, 6.39, 7.74]]}}, "density": {"method": "The volume that VASP's r²SCAN+rVV10 gave after the learned potential's quench.", "known_error": "It was 4% from the measured density (root mean square) in 45 oxide glasses and dense films.", "g_per_cm3": 6.32}, "thermal_conductivity": {"method": "Calculated by the harmonic theory of Allen and Feldman, in r²SCAN+rVV10 without spin, by our plane-wave PAW DFT code. That relaxed the cell's atoms again at its volume, to 0.003 eV/Å, and found its force constants by perturbation theory, at 500 eV and Γ. They were interpolated to 4×4×4 wavevectors, with the long-ranged forces of the Born charges. A mode's diffusivity sums its couplings to the others by the heat flux, and we gave that sum's delta function a Gaussian's standard deviation of 1 meV, which is four spacings of the lower half of the modes. The modes have Bose–Einstein statistics, and the structure is frozen at every temperature. Anharmonicity, the long free paths of sound waves, any electrons' heat and a film's interfaces are left out.", "known_error": "It usually reads low, and it failed its check on films. For about 55 bulk oxide glasses at room temperature, it gave a median 0.8 of the measured value, and 0.65 to 1.1 for eight in ten. About a quarter of those were measured as diffusivities, which we multiplied by our own heat capacities. For 19 oxide and nitride films the median was 0.8 too, but that range was 0.5 to 1.6, and it predicted the changes between one laboratory's films no better than assuming none. In–Zn and In–Ga–Zn oxides read 0.45 to 0.75, and no oxide of Hf or Zr could be checked. Other temperatures are nearly unchecked, and the cold values can be much lower still, as Si₃N₄'s was at 100 K.", "at_300_k_w_per_m_k": 0.824, "along_x_y_and_z_at_300_k_w_per_m_k": [0.875, 0.813, 0.783], "by_temperature_w_per_m_k": {"100 K": 0.446, "150 K": 0.596, "200 K": 0.7, "250 K": 0.773, "300 K": 0.824, "400 K": 0.886, "500 K": 0.92, "600 K": 0.94}}, "dielectric_response": {"method": "Perturbation theory in r²SCAN+rVV10 by our DFT code, on a shifted 2×2×2 mesh, with the ions' part from the harmonic modes at Γ. One soft mode can dominate that part in a cell.", "known_error": "These weren't themselves checked against measurements. In 356 oxide cells both constants were a median 2% above those of a method in VASP, whose static constant erred by about 25% against measured oxides. That one was 1.6 to 1.8 times too high for five of nine films with much La or Zr, and only 0.4 to 0.6 of the four highest measured constants, those of Nb₂O₅, SrTa₂O₆, LaLuO₃ and a bismuth borate.", "electronic_dielectric_constant": 4.27, "static_dielectric_constant": 16.8, "mean_born_charges_e": {"In": 3.35, "O": -2.21, "Sn": 4.06, "Zn": 2.23, "Zr": 5.14}}, "run_times": ["r²SCAN+rVV10 relaxation, perturbation theory with a field and Allen–Feldman sums in our DFT code (100 atoms): 613 s on 16 vCPUs (AMD EPYC)."]}